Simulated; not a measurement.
{"formula": "Ba2Cu3O4Cl2", "space_group": "I4/mmm", "property": "relaxed structure and ground state", "method": {"name": "vdW-DF2", "program": "VASP 6.6.1", "in_general": "The crystal is relaxed with density functional theory in VASP, a plane-wave PAW code, using vdW-DF2, a nonlocal van der Waals functional, with spin. DFT starts from a learned potential's guess (PET-MAD or PET-OMat) where that lies near the starting structure, and from the starting structure too where the guess goes far. A few collinear magnetic orders are tried wherever a moment survives, and the relaxation keeps the starting symmetry unless such an order lowers it. All this is at 0 K, for perfectly ordered crystals, without zero-point energy, spin–orbit coupling or a Hubbard U. VASP gives the energies, forces and stresses, and our own optimiser moves the atoms and the cell, with the stress corrected for the finite cutoff.", "caveats": ["The ground state's runs didn't search the filling of the open d or f shell, so a state of lower energy, perhaps with a gap, may have been missed."]}, "structure": {"cell": {"a": 5.668, "c": 14.435}, "sites": [["Ba", "4e", 0, 0, 0.3607], ["Cu", "2a", 0, 0, 0], ["Cu", "4c", 0, 0.5, 0], ["O", "8h", 0.2459, 0.2459, 0], ["Cl", "4d", 0, 0.5, 0.25]], "relaxed_in": "vdW-DF2", "starting_structure": "a measured one from the Crystallography Open Database", "before_relaxation": {"space_group": "I4/mmm", "cell": {"a": 5.517, "c": 13.808}, "sites": [["Ba", "4e", 0, 0, 0.36], ["Cu", "2a", 0, 0, 0], ["Cu", "4c", 0, 0.5, 0], ["O", "8h", 0.25, 0.25, 0], ["Cl", "4d", 0, 0.5, 0.25]]}}, "values": {"volume_Å3_per_atom": 21.08, "density_g_per_cm3": 4.3, "formation_energy_eV_per_atom": -1.833, "band_gap_eV": 0.0, "magnetic_order": "ferromagnetic", "net_spin_moment_μB_per_formula_unit": 0.8, "largest_atomic_spin_moment_μB": 0.45}, "measured": ["Measured at an unlisted temperature: a = 5.517 Å and c = 13.808 Å (Kipka and Müller-Buschbaum, Zeitschrift für anorganische und allgemeine Chemie, 1976; COD 2002172). The relaxed volume is 10.3% larger. In the measured cell, the relaxed fractional coordinates put every atom within 0.04 Å of its measured place."], "notes_on_the_results": {"notes": ["Relaxed Ba₂Cu₃O₄Cl₂: space group I4/mmm, 11 atoms in the primitive cell, 21.08 Å³ per atom, 4.30 g/cm³", "Neighbours: Ba has 4 O at 2.86 Å and 4 Cl at 3.25 Å. Cu1 has 4 O at 1.97 Å [CuO₄ square]. Cu2 has 4 O at 2.00 Å [CuO₄ square]. O has 3 Cu (1 at 1.97 and 2 at 2.00 Å) and 2 Ba at 2.86 Å. Cl has 4 Ba at 3.25 Å. The shortest Cu–Cu distance is 2.83 Å and Ba–Cu 3.48 Å.", "Formation energy: −1.833 eV per atom, from bcc Ba (space group Im-3m), fcc Cu (space group Fm-3m), O₂ molecules and Cl₂ molecules.", "Magnetism: undecided, since the lowest states are too close to rank with confidence. One has opposed spins and no net moment, and the results here are for another, which is ferromagnetic, with a net moment of 0.80 μB per formula unit (μ₀M = 0.040 T). The moments within atomic spheres, whose radii are about 0.4 of each atom's shortest bond and so grow with it, are Cu1 0.45, O 0.07 μB.", "No state is clearly lower than this one, of those found from 14 collinear starts. On the structure relaxed from parallel spins, rougher runs with fewer k-points give the states these energies in meV per magnetic atom, by the share of Cu1–Cu1 pairs that are opposed: none at 5.67 Å and all at 8.26 Å, −3.7; parallel, 0; half at 5.67 Å and 1/4 at 8.26 Å, +8.2; all at 5.67 Å and half at 8.26 Å, +18.4. With the full k-points, and relaxed only where that promised a gain, the best other state lies 0.8 meV per magnetic atom lower. That is within these runs' error, and here parallel spins are shown. The list leaves out the state without moments, which lies at +50. The atoms that count as magnetic here are 1/3 of the Cu.", "Band gap (vdW-DF2): none, so it is a metal. Its electrons could fill whole bands, but these overlap the next by at least 0.87 eV. The density of states at the Fermi level, averaged over about 0.1 eV, is 0.26 per eV per atom. Its spin polarisation is 48%, in favour of the majority spin."]}, "run_times": {"this_calculation": ["VASP, vdW-DF2 single point, 14 runs (11 atoms): from 46 s (75 k-points, light settings) to 4.4 min (36 k-points, spin-polarised, light settings) on 16 vCPUs, summing to 27 min.", "VASP, vdW-DF2 single point, 7 runs (spin-polarised): from 1.9 min (22 atoms, 32 k-points, light settings) to 9.2 min (44 atoms, 16 k-points, light settings) on 32 vCPUs, summing to 34 min.", "The learned potential PET-OMat, finite-difference Hessian to precondition DFT's relaxation (11 atoms): 10 s on 4 vCPUs (Intel Xeon).", "VASP, vdW-DF2 relaxation (11 atoms, 100 k-points, spin-polarised, 4 steps): 7.9 min on 16 vCPUs (Intel Xeon).", "VASP, vdW-DF2 single point with band energies (11 atoms, 200 k-points, bands at 60 k-points, spin-polarised): 4.5 min on 16 vCPUs (AMD EPYC).", "Together these used 28 vCPU-hours."]}}